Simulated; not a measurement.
{"formula": "Na2Rh2US6", "space_group": "C2/m", "property": "band gap", "method": {"name": "HSE06, without phonons or spin–orbit coupling", "program": "dft", "known_error": "We have no test on such magnets, and in our tests on four magnetic dioxides of actinides HSE06 missed the measured gap by 0.3 eV on average."}, "notes": ["Whether the gap is direct is judged in the zone of the magnetic cell, which is twice as large as the crystal's primitive cell and folds its bands.", "HSE06 with spin–orbit coupling isn't set up here for magnets.", "Spin–orbit coupling, which is left out, splits a partly filled f shell, and may change this gap markedly.", "The remaining notes are on the crystal's structure and ground state.", "A partly filled 5f shell has several states in r²SCAN, and a calculation can end in one that is up to 0.1 eV per atom above the lowest, with another gap and another ranking of the magnetic orders.", "The ground state's moments on uranium are the spins alone, without the orbital moments that spin–orbit coupling brings. The real moments on uranium, and their order, may be quite different, or they may vanish.", "r²SCAN puts the filled 5f levels of uranium too high and the empty ones too low, so the real gap may be much wider than r²SCAN's.", "The ground state's two gaps alone don't show whether spin–orbit coupling has inverted the bands.", "r²SCAN can choose the wrong magnetic order, or give one to a crystal that really has none."], "values": {"band_gap_eV": 1.75, "gap_type": "indirect, but nearly direct", "least_direct_gap_eV": 1.78, "band_gap_with_spin_orbit_eV": null}, "structure": {"cell": {"a": 6.072, "b": 10.864, "c": 7.13, "beta": 106.22}, "sites": [["Na", "4g", 0, 0.1594, 0], ["Rh", "4h", 0, 0.3342, 0.5], ["U", "2c", 0, 0, 0.5], ["S", "4i", 0.3008, 0, 0.2905], ["S", "8j", 0.2464, 0.1852, 0.705]], "relaxed_in": "r²SCAN", "starting_structure": "a calculated one from the Alexandria database"}, "ground_state": {"method": "r²SCAN", "program": "dft", "energy_above_hull_meV_per_atom": 28, "band_gap_eV": 0.31, "band_gap_with_spin_orbit_eV": 0.23, "magnetic_order": "antiferromagnetic"}, "run_times": {"this_property": ["HSE06 single point with band energies, 2 runs (22 atoms, 18 k-points, bands at 8 k-points, spin-polarised): 14 to 20 min each on 16 vCPUs.", "PBEsol+U single point, 2 runs (22 atoms, 8 k-points, spin-polarised): 16 s to 5.9 min each on 4 vCPUs.", "PBEsol+U search for the lowest filling of the orbitals (22 atoms, 8 k-points, spin-polarised, light settings): 7.1 min on 4 vCPUs (Intel Xeon).", "Together these used 9.8 vCPU-hours."]}}